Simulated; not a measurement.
{"formula": "BaZnOTe", "space_group": "P6_3mc", "property": "lattice thermal conductivity", "of": {"temperature_K": 600}, "method": {"name": "the phonons' Boltzmann equation with three-phonon, four-phonon and isotope scattering, and wave-like tunnelling between branches, on forces from r²SCAN+rVV10", "program": "The DFT code, phono3py 4.13 and FourPhonon 1.3, with our own scripts for the force constants", "known_error": "In our tests near 300 K, some in PBEsol, crystals that were too anharmonic for this method or had imaginary modes came out at 0.3 to 4 times the measured value."}, "notes": ["The crystal is taken as perfectly ordered, and any mixing of its elements on one kind of site, as in a solid solution, would usually lower the conductivity, and greatly if their masses differ widely.", "Wavevectors q are in the reciprocal axes of the conventional cell.", "The values leave out spin–orbit coupling.", "The remaining notes are on the crystal's structure and ground state.", "The gap in r²SCAN+rVV10 is typically 20 to 30% too narrow, by our tests.", "With spin–orbit coupling a gap in r²SCAN+rVV10 is usually too narrow, so it needn't be nearer the real one than the gap without."], "caution": "Some of these results are doubtful; see the notes after them.", "structure": {"cell": {"a": 4.302, "c": 12.691}, "sites": [["Ba", "2b", "1/3", "2/3", 0], ["Zn", "2a", 0, 0, 0.2037], ["O", "2a", 0, 0, 0.0549], ["Te", "2b", "1/3", "2/3", 0.285]], "relaxed_in": "r²SCAN+rVV10", "starting_structure": "a calculated one, made by putting other elements into a structure from the Materials Project or the Crystallography Open Database and relaxing it with the learned potential PET-OMat"}, "values": {"conductivity_W_per_m_K": null}, "ground_state": {"method": "r²SCAN+rVV10", "program": "dft", "energy_above_hull_meV_per_atom": 34, "magnetic_order": "none"}, "notes_on_the_results": {"notes": ["The conductivity isn't settled, since in displacements as large as thermal motion's at 600 K the cubic forces are 32.2% of the harmonic ones, and we trust force constants of the lattice at rest only up to 30%. Its phonons' widths are on average 4.4% of their frequencies. The fitted force constants give no imaginary phonon.", "The solution itself came to 2.30 W/(m K), as a mean over directions. That and the figures below may be far off, and count as no values. In our tests, crystals that were too anharmonic mostly came out at 0.4 to 0.9 times their measured conductivities, but CuI at 4 times. The force constants were fitted to the forces in 108 randomly displaced supercells, with Born charges found by perturbation theory with r²SCAN.", "By direction, the solution came to 2.79 W/(m K) in the plane of a and b, and 1.32 along c.", "The heat capacity is 1.59 MJ/(m³ K). In displacements as large as classical thermal motion's, the cubic forces are 32% of the harmonic ones. The strongest bonds set that figure, which says little of a loosely held atom. Over all the modes, most of which carry little heat, the phonons' widths are on average 4.4% of their frequencies, and would be 2.8% without four-phonon scattering. Four-phonon collisions make 16% of the scattering of those that carry the heat.", "Half of the heat is carried by phonons below 46 cm⁻¹, and nine tenths below 102, in a spectrum that reaches 578 and whose widest gap runs from 352 to 502. Half is carried by free paths of over 13 nm, in modes that hold 2.8% of the heat capacity. Half is carried by phonons that are faster than 1.8 km/s, and half by those that live longer than 7.1 ps. These medians follow whichever modes still carry the heat, so more scattering can raise them. Those figures are of the mean over directions. In the worst one, half of the heat is carried by modes that hold 1.00% of the heat capacity, and the carriers' velocities have a median component that way of 1.4 km/s, and their lifetimes a median of 6.9 ps. In the best, those are 1.6%, 1.4 km/s and 7.2 ps.", "By frequency, in steps of 20 cm⁻¹ from zero, the shares of the heat are 15, 25, 28, 15, 7, 5 and 1%, with 5% above 140. By branch, counted from the lowest at each wavevector, the first 6 carry 28, 15, 20, 8, 7 and 4%, and the other 18 together 18%.", "These are the 8 modes with the largest shares of the heat on this mesh of 1,445 wavevectors, each with its number of equivalent wavevectors, its frequency, speed and lifetime, and their joint share: branch 3 at q = (1/17, 0, 0), ×6, 21 cm⁻¹, 4.0 km/s, 67 ps, 7.1%; branch 1 at q = (1/17, 0, 0), ×6, 10 cm⁻¹, 1.9 km/s, 300 ps, 7.0%; branch 3 at q = (1/17, 0, 1/5), ×12, 28 cm⁻¹, 3.7 km/s, 12 ps, 2.0%; branch 2 at q = (1/17, 0, 1/5), ×12, 16 cm⁻¹, 2.1 km/s, 32 ps, 1.7%; branch 3 at q = (1/17, 1/17, 0), ×6, 36 cm⁻¹, 3.5 km/s, 22 ps, 1.4%; branch 3 at q = (2/17, 0, 0), ×6, 42 cm⁻¹, 3.8 km/s, 20 ps, 1.4%; branch 1 at q = (1/17, 0, 1/5), ×12, 15 cm⁻¹, 2.0 km/s, 28 ps, 1.3%; branch 4 at q = (2/17, 0, 1/5), ×12, 45 cm⁻¹, 3.6 km/s, 11 ps, 1.3%. The modes nearest Γ also stand for the longer waves that the mesh misses, so their shares, and those of the lowest frequencies, depend on the mesh. The four-phonon rates are sampled at random, so the lifetime and share of a mode that is scattered mostly that way can be far off.", "It would be 23% higher without four-phonon scattering, 1% higher with one isotope of each element, and 5% lower by relaxation times, which treat every collision as resisting the flow. Tunnelling between modes gives 4% of it, or 0.10 W/(m K), which is left out of the shares of the heat above. Our own correction for the longest sound waves, which phono3py's mesh samples poorly, gives 9% of the conductivity. In grains of 100 nm, whose walls scatter every phonon, it is 1.75 W/(m K), or 76% as much. That includes 0.10 W/(m K) of tunnelling, which was calculated again with the walls' scattering added to the modes' widths. Of the heat in those grains, tunnelling aside, half is carried below 54 cm⁻¹ and nine tenths below 111, and the lowest three branches carry 54%. With tunnelling, the conductivity within such a grain is 2.08 W/(m K) along a, 2.08 along b and 1.08 along c. Tunnelling isn't calculated again for the mean values without four-phonon scattering and with one isotope of each element, but is held at 0.10 W/(m K).", "By the fitted force constants, the lowest optical mode at Γ is 42 cm⁻¹, moving the atoms mostly perpendicular to c, with 37% of its kinetic energy on Te, 35% on Ba and 24% on Zn; and the lowest mode of the waves that double the cell, at A, is 27 cm⁻¹, moving the atoms mostly perpendicular to c, with 39% of its kinetic energy on Ba, 37% on Te and 20% on Zn. Under 40 cm⁻¹ the fit can be off by tens of cm⁻¹, and can hide a weak instability. A mode can be low because its atoms are heavy, so these shares needn't show which atom is held most loosely.", "At 600 K its phonons are strongly damped. Heat then also shifts their frequencies, which is left out, and can change the value by a third or more.", "A separate calculation of its harmonic spectrum, by frozen waves, found no imaginary mode at its own wavevectors."]}, "run_times": {"this_property": ["Drawing of randomly displaced supercells: 1 s on 4 vCPUs (AMD EPYC).", "r²SCAN+rVV10 single point, 108 runs: from 10 s (24 atoms, 4 k-points) to 23 s (40 atoms, 4 k-points) on 4 vCPUs (AMD EPYC), summing to 30 min.", "r²SCAN+rVV10 single point, 4 runs: from 10 s (40 atoms, 8 k-points) to 11 s (24 atoms, 16 k-points) on 16 vCPUs (AMD EPYC), summing to 43 s.", "r²SCAN DFPT permittivity and Born charges with their ground state (8 atoms, 147 k-points, 243-point k-mesh for the density and further k-points of its own for the field's response): 35 s on 16 vCPUs (AMD EPYC).", "phono3py and FourPhonon, phonon Boltzmann transport with three-phonon scattering and randomly sampled four-phonon processes, after a fit of force constants to given forces (8 atoms, 1,445 three-phonon q-points): 4.5 min on 16 vCPUs (AMD EPYC).", "Together these used 3.5 vCPU-hours."]}}